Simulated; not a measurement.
{"material": "amorphous Ta₀.₇P₀.₃O₂.₅ on InGaSb₂", "family": "amorphous insulators on silicon, germanium and other cubic channels", "design": {"channel": "InGaSb2", "host": "Ta", "guest": "P", "share": 0.3, "nitrogen": 0}, "what": "one periodic stack of amorphous Ta₀.₇P₀.₃O₂.₅ and InGaSb₂(001), with two interfaces", "formula": "Ga24In24Ta32O127P14Sb40", "method": "A stack is periodic, with two abrupt interfaces on InGaSb₂(001), and has no native oxide, interlayer, hydrogen or fixed charge. Both of the channel's faces end in Ga and In. The insulator has just enough extra anions to take the electrons of the faces' cut bonds. The channel is an unstrained, ordered cell of eight atoms, and not a random alloy. The insulator was melted and quenched between the faces by the learned potential PET-MAD, with every mass set to 25 u, under restraints that keep the channel whole, its back bonds free of anions, the anions apart and the film unpolarised. Then r²SCAN relaxed it for up to about eight steps at one k-point, with the channel's inner planes held, and lined up the two sides by the potentials at their atoms. The insulator's edges are medians over 6 cells of the glass alone, which PET-MAD quenched and r²SCAN relaxed. They are from PBE0 with 1/ε∞ of exact exchange, in one snapshot of PET-MAD's zero-point and 300 K vibrations. The channel's edges are HSE06's at r²SCAN's lattice, with the valence edge raised as spin–orbit coupling raises r²SCAN's. The code is our DFT code, but for the channel's lattice and spin–orbit shift and the glass's ε∞, which are VASP's.", "check_against_measurements": {"summary": "This method failed its check, against internal photoemission from one group on 12 channels and photoemission from seven groups on silicon. Between channels, a change in the insulator's conduction edge over the channel's valence edge was 0.68 eV off (root mean square), where 0.5 was allowed and predicting no change gives 0.70. A change of insulator was 0.69 eV off for electrons, against 0.64, and 0.87 for holes, against 0.92. Without silica, both were about twice as far off as predicting no change. Against internal photoemission, the conduction edges of insulators other than silica lay 0.5 eV too low on silicon, on average, and 0.5 eV too high on germanium. Barriers for holes were 0.7 eV too high on average, and Al₂O₃'s and HfO₂'s on silicon 0.9 to 2.3 eV too high. Nine of the alloy channels weren't compared, SiGe among them. The channel's gap, which the barrier for electrons subtracts, is unchecked, as are the density, the permittivity and the bonds.", "properties": {}}, "caveats": ["The potential feels no long-range field, and it sets where the ions near the interface end up, and so the interface's dipole. Melting eight pairs again in r²SCAN moved their mean barriers by up to 0.7 eV, and the standard errors leave that out.", "A stack has a gap if r²SCAN gives it over 0.3 eV at its one k-point. The others are averaged in, and the mean is unsound if they are the majority.", "By our own rule, a cell is partly crystallised if its cations' strongest Bragg peak is over half a perfect crystal's. Glassy ones have 0.15 to 0.4 of it, and some lie between.", "The hybrid's gaps of these glasses can miss those of real films by about 2 eV either way. Silica's is 9.9 eV against a measured 8.9 (Afanas'ev and Stesmans, 2000)."], "caution": "Some of these results are doubtful; see the notes after them.", "this_stack": {"electron_barrier_ev": 2.03, "hole_barrier_ev": 3.929, "r2scan_gap_at_one_k_point_ev": 1.071}, "mean_of_all_stacks": {"electron_barrier_ev": 1.949, "hole_barrier_ev": 4.01, "percent_with_a_gap": 90.0}, "partly_crystallised": false, "strongest_bragg_peak_of_the_cations": 0.155, "mean_atom_of_the_channel_faces": {"bonds_to_insulator_anions": 2.25, "bonds_to_insulator_cations": 0.062, "bonds_along_the_face": 0.0, "share_with_under_four_bonds": 0.0}, "largest_force_left_ev_angstrom": 0.086, "quench_ps": 13.8, "structure_from_learned_potential": {"lattice_angstrom": [[12.697, 0.0, 0.0], [0.0, 12.697, 0.0], [0.0, 0.0, 38.395]], "sites_fractional": [["Ga", 0.0247, 0.021, 0.4063], ["In", 0.2433, 0.218, 0.4186], ["Ga", 0.9997, 0.5071, 0.4148], ["In", 0.3405, 0.7566, 0.4294], ["Ga", 0.4732, 0.9729, 0.4109], ["In", 0.7784, 0.2837, 0.426], ["Ga", 0.5307, 0.5246, 0.4084], ["In", 0.7174, 0.7133, 0.4009], ["Sb", 0.1234, 0.3729, 0.3773], ["Sb", 0.3872, 0.1256, 0.3725], ["Sb", 0.1334, 0.8618, 0.3776], ["Sb", 0.3872, 0.6284, 0.3718], ["Sb", 0.627, 0.37, 0.3745], ["Sb", 0.8822, 0.1407, 0.3743], ["Sb", 0.6142, 0.8784, 0.3693], ["Sb", 0.8931, 0.625, 0.3688], ["Ga", 0.0038, 0.256, 0.332], ["In", 0.2473, 0.9958, 0.3335], ["Ga", 0.0097, 0.7621, 0.3321], ["In", 0.2466, 0.4982, 0.3323], ["Ga", 0.5049, 0.2526, 0.3326], ["In", 0.7556, 0.0072, 0.3317], ["Ga", 0.4995, 0.7532, 0.3295], ["In", 0.7513, 0.4974, 0.3313], ["Sb", 0.1164, 0.125, 0.2894], ["Sb", 0.3836, 0.375, 0.2894], ["Sb", 0.1164, 0.625, 0.2894], ["Sb", 0.3836, 0.875, 0.2894], ["Sb", 0.6164, 0.125, 0.2894], ["Sb", 0.8836, 0.375, 0.2894], ["Sb", 0.6164, 0.625, 0.2894], ["Sb", 0.8836, 0.875, 0.2894], ["Ga", 0.0, 0.0, 0.248], ["In", 0.25, 0.25, 0.248], ["Ga", 0.0, 0.5, 0.248], ["In", 0.25, 0.75, 0.248], ["Ga", 0.5, 0.0, 0.248], ["In", 0.75, 0.25, 0.248], ["Ga", 0.5, 0.5, 0.248], ["In", 0.75, 0.75, 0.248], ["Sb", 0.1164, 0.375, 0.2067], ["Sb", 0.3836, 0.125, 0.2067], ["Sb", 0.1164, 0.875, 0.2067], ["Sb", 0.3836, 0.625, 0.2067], ["Sb", 0.6164, 0.375, 0.2067], ["Sb", 0.8836, 0.125, 0.2067], ["Sb", 0.6164, 0.875, 0.2067], ["Sb", 0.8836, 0.625, 0.2067], ["Ga", 0.0, 0.25, 0.1654], ["In", 0.25, 0.0, 0.1654], ["Ga", 0.0, 0.75, 0.1654], ["In", 0.25, 0.5, 0.1654], ["Ga", 0.5, 0.25, 0.1654], ["In", 0.75, 0.0, 0.1654], ["Ga", 0.5, 0.75, 0.1654], ["In", 0.75, 0.5, 0.1654], ["Sb", 0.1164, 0.125, 0.124], ["Sb", 0.3836, 0.375, 0.124], ["Sb", 0.1164, 0.625, 0.124], ["Sb", 0.3836, 0.875, 0.124], ["Sb", 0.6164, 0.125, 0.124], ["Sb", 0.8836, 0.375, 0.124], ["Sb", 0.6164, 0.625, 0.124], ["Sb", 0.8836, 0.875, 0.124], ["Ga", 0.9987, 0.0049, 0.0815], ["In", 0.2513, 0.2488, 0.081], ["Ga", 0.0026, 0.4963, 0.0843], ["In", 0.2426, 0.7545, 0.0817], ["Ga", 0.5001, 0.0015, 0.0832], ["In", 0.7438, 0.2553, 0.0816], ["Ga", 0.5043, 0.4957, 0.0842], ["In", 0.7457, 0.7538, 0.0851], ["Sb", 0.1098, 0.3724, 0.041], ["Sb", 0.3894, 0.122, 0.0407], ["Sb", 0.1133, 0.8841, 0.039], ["Sb", 0.3828, 0.622, 0.046], ["Sb", 0.5987, 0.3661, 0.0415], ["Sb", 0.8754, 0.1269, 0.039], ["Sb", 0.6146, 0.8751, 0.043], ["Sb", 0.8728, 0.6181, 0.0484], ["Ga", 0.9739, 0.27, 0.9985], ["In", 0.2722, 0.9885, 0.9971], ["Ga", 0.9569, 0.7721, 0.0117], ["In", 0.2505, 0.501, 0.0048], ["Ga", 0.5052, 0.2138, 0.9893], ["In", 0.7567, 0.9794, 0.999], ["Ga", 0.4784, 0.762, 0.0063], ["In", 0.7067, 0.5276, 0.0083], ["O", 0.7232, 0.614, 0.5738], ["O", 0.2683, 0.2423, 0.4735], ["O", 0.9116, 0.414, 0.4409], ["Ta", 0.4913, 0.3435, 0.7919], ["O", 0.9739, 0.679, 0.8587], ["O", 0.5736, 0.6009, 0.9875], ["Ta", 0.8835, 0.4857, 0.9451], ["O", 0.7868, 0.9856, 0.5715], ["O", 0.6365, 0.1301, 0.9081], ["P", 0.5336, 0.2838, 0.4664], ["O", 0.1566, 0.9878, 0.4935], ["O", 0.0086, 0.1896, 0.9589], ["O", 0.6188, 0.2849, 0.966], ["O", 0.2155, 0.857, 0.8553], ["O", 0.3144, 0.9422, 0.7964], ["O", 0.5297, 0.9661, 0.4576], ["O", 0.4398, 0.5741, 0.8647], ["P", 0.0558, 0.5036, 0.5473], ["O", 0.7589, 0.7702, 0.4499], ["O", 0.6458, 0.2188, 0.6085], ["P", 0.2569, 0.4586, 0.5768], ["Ta", 0.8163, 0.7462, 0.4912], ["Ta", 0.4162, 0.9513, 0.5716], ["O", 0.7886, 0.7194, 0.8576], ["O", 0.248, 0.5791, 0.8376], ["Ta", 0.2333, 0.8709, 0.5133], ["O", 0.4969, 0.7489, 0.9568], ["O", 0.1728, 0.1229, 0.9864], ["O", 0.8473, 0.9413, 0.8471], ["O", 0.4833, 0.0981, 0.8622], ["O", 0.4106, 0.4149, 0.8215], ["O", 0.4361, 0.2235, 0.6303], ["Ta", 0.6313, 0.7521, 0.878], ["O", 0.761, 0.8542, 0.5182], ["O", 0.1348, 0.8138, 0.9312], ["Ta", 0.1956, 0.3393, 0.4978], ["Ta", 0.8373, 0.7481, 0.9434], ["O", 0.6654, 0.4213, 0.5406], ["O", 0.9506, 0.5393, 0.5603], ["O", 0.5832, 0.095, 0.9747], ["Ta", 0.5188, 0.5998, 0.9412], ["Ta", 0.2667, 0.6122, 0.7894], ["O", 0.5178, 0.4402, 0.9427], ["O", 0.1123, 0.0413, 0.9292], ["O", 0.3285, 0.1005, 0.7416], ["O", 0.3322, 0.1506, 0.8246], ["O", 0.7417, 0.2664, 0.8524], ["O", 0.1786, 0.619, 0.9026], ["Ta", 0.1976, 0.9199, 0.9037], ["O", 0.9616, 0.7595, 0.4832], ["O", 0.3772, 0.594, 0.9282], ["O", 0.3248, 0.7375, 0.5259], ["Ta", 0.7914, 0.4975, 0.5462], ["O", 0.1379, 0.5014, 0.5787], ["P", 0.4788, 0.8854, 0.4824], ["O", 0.571, 0.4604, 0.7831], ["O", 0.1944, 0.6375, 0.9801], ["O", 0.1792, 0.2254, 0.9302], ["O", 0.7942, 0.613, 0.5095], ["O", 0.2302, 0.3897, 0.7307], ["O", 0.402, 0.0192, 0.6128], ["O", 0.0615, 0.6005, 0.4475], ["O", 0.2751, 0.9382, 0.5549], ["Ta", 0.0926, 0.6896, 0.4846], ["O", 0.6442, 0.5917, 0.4232], ["O", 0.7977, 0.4002, 0.5864], ["O", 0.5072, 0.1771, 0.4878], ["O", 0.5335, 0.6374, 0.5931], ["O", 0.6522, 0.2954, 0.4663], ["O", 0.8395, 0.524, 0.8501], ["O", 0.7172, 0.9917, 0.9457], ["Ta", 0.049, 0.0789, 0.4795], ["O", 0.0215, 0.5346, 0.9419], ["O", 0.8181, 0.6084, 0.9686], ["O", 0.1048, 0.5783, 0.5199], ["O", 0.7981, 0.214, 0.5499], ["O", 0.9029, 0.3841, 0.9797], ["Ta", 0.885, 0.094, 0.5599], ["O", 0.101, 0.5314, 0.7118], ["Ta", 0.7452, 0.4042, 0.8684], ["P", 0.183, 0.5031, 0.7363], ["O", 0.4164, 0.2945, 0.7526], ["O", 0.4292, 0.8049, 0.5773], ["O", 0.522, 0.9829, 0.9269], ["O", 0.1127, 0.1216, 0.4336], ["O", 0.5756, 0.9926, 0.5849], ["O", 0.2634, 0.3812, 0.5466], ["O", 0.1325, 0.0124, 0.7927], ["Ta", 0.537, 0.1105, 0.621], ["O", 0.2113, 0.764, 0.4673], ["O", 0.5695, 0.2356, 0.5458], ["O", 0.2995, 0.4493, 0.4834], ["O", 0.4157, 0.6205, 0.7944], ["O", 0.9649, 0.9964, 0.4514], ["O", 0.6308, 0.467, 0.8476], ["P", 0.3623, 0.1246, 0.8633], ["O", 0.57, 0.6834, 0.5346], ["O", 0.4723, 0.7753, 0.4669], ["O", 0.4841, 0.3721, 0.4924], ["Ta", 0.9573, 0.8452, 0.86], ["O", 0.2776, 0.4035, 0.6116], ["O", 0.8897, 0.2238, 0.4674], ["O", 0.0722, 0.2293, 0.4985], ["Ta", 0.5192, 0.5587, 0.8241], ["O", 0.0574, 0.3929, 0.5316], ["Ta", 0.4206, 0.6651, 0.5517], ["O", 0.1019, 0.3977, 0.4661], ["P", 0.7363, 0.9409, 0.8291], ["P", 0.5421, 0.1378, 0.5249], ["P", 0.624, 0.6818, 0.5712], ["O", 0.7322, 0.913, 0.7925], ["O", 0.5957, 0.6795, 0.835], ["O", 0.8387, 0.8355, 0.9861], ["O", 0.657, 0.7977, 0.5782], ["P", 0.6153, 0.0512, 0.9387], ["O", 0.6451, 0.3493, 0.9042], ["O", 0.3256, 0.5574, 0.5749], ["O", 0.6987, 0.0614, 0.8356], ["O", 0.3534, 0.2235, 0.8852], ["O", 0.8557, 0.6141, 0.9071], ["O", 0.4503, 0.5237, 0.4509], ["O", 0.6138, 0.6147, 0.9053], ["O", 0.118, 0.7879, 0.5253], ["P", 0.623, 0.3792, 0.9424], ["O", 0.5784, 0.0683, 0.6609], ["O", 0.3164, 0.8145, 0.9069], ["O", 0.7103, 0.7798, 0.9229], ["O", 0.9644, 0.1207, 0.5951], ["O", 0.9875, 0.7215, 0.9675], ["O", 0.3897, 0.8686, 0.9873], ["O", 0.2953, 0.0351, 0.8765], ["Ta", 0.2643, 0.0793, 0.785], ["P", 0.4173, 0.4763, 0.4849], ["Ta", 0.1801, 0.8736, 0.8098], ["O", 0.5091, 0.8053, 0.8946], ["Ta", 0.3009, 0.555, 0.8838], ["O", 0.0549, 0.932, 0.8791], ["O", 0.2756, 0.4017, 0.9637], ["Ta", 0.6228, 0.1636, 0.8573], ["O", 0.7117, 0.4529, 0.9544], ["O", 0.348, 0.9074, 0.4135], ["O", 0.032, 0.8373, 0.8175], ["O", 0.916, 0.8137, 0.9092], ["O", 0.2852, 0.5752, 0.7394], ["O", 0.1567, 0.5088, 0.7772], ["O", 0.8497, 0.4032, 0.9054], ["O", 0.2117, 0.747, 0.7852], ["O", 0.3649, 0.9212, 0.4908], ["O", 0.2933, 0.4142, 0.8938], ["Ta", 0.6671, 0.9279, 0.5498], ["Ta", 0.9591, 0.3424, 0.4825], ["O", 0.6388, 0.065, 0.5228], ["O", 0.9668, 0.0551, 0.5215], ["O", 0.2234, 0.1771, 0.6107], ["O", 0.6626, 0.886, 0.8554], ["O", 0.2658, 0.2369, 0.683], ["P", 0.8661, 0.6313, 0.8668], ["Ta", 0.2846, 0.2503, 0.7328], ["O", 0.4077, 0.2337, 0.9545], ["Ta", 0.296, 0.2633, 0.6351], ["Ta", 0.4201, 0.8685, 0.9349], ["P", 0.117, 0.1393, 0.9516], ["O", 0.5618, 0.2395, 0.8195], ["O", 0.1955, 0.2156, 0.7696], ["O", 0.8612, 0.4087, 0.5123], ["O", 0.5364, 0.8885, 0.5189], ["Ta", 0.6981, 0.2985, 0.5709], ["O", 0.3, 0.9719, 0.9419], ["O", 0.4463, 0.0806, 0.5401], ["O", 0.4345, 0.5459, 0.5166], ["Ta", 0.1105, 0.6665, 0.9436], ["Ta", 0.3051, 0.3047, 0.9297], ["O", 0.4741, 0.2817, 0.4334]]}, "structure_after_r2scan": {"lattice_angstrom": [[12.697, 0.0, 0.0], [0.0, 12.697, 0.0], [0.0, 0.0, 38.395]], "sites_fractional": [["Ga", 0.0188, 0.0114, 0.4033], ["In", 0.2369, 0.201, 0.4161], ["Ga", 0.9995, 0.4839, 0.4129], ["In", 0.332, 0.7495, 0.426], ["Ga", 0.4751, 0.9619, 0.4092], ["In", 0.7713, 0.29, 0.4186], ["Ga", 0.5293, 0.5164, 0.4054], ["In", 0.7169, 0.7015, 0.3984], ["Sb", 0.1252, 0.36, 0.3756], ["Sb", 0.3891, 0.1179, 0.3723], ["Sb", 0.1283, 0.8551, 0.3766], ["Sb", 0.3878, 0.6231, 0.3702], ["Sb", 0.6206, 0.3666, 0.37], ["Sb", 0.8802, 0.1385, 0.3738], ["Sb", 0.6166, 0.87, 0.3686], ["Sb", 0.8972, 0.6174, 0.3697], ["Ga", 0.001, 0.2524, 0.3305], ["In", 0.2454, 0.9916, 0.3333], ["Ga", 0.0071, 0.7573, 0.3308], ["In", 0.2446, 0.4949, 0.3319], ["Ga", 0.4985, 0.2463, 0.3305], ["In", 0.7533, 0.0048, 0.3314], ["Ga", 0.4979, 0.7511, 0.3284], ["In", 0.752, 0.4981, 0.3304], ["Sb", 0.1164, 0.125, 0.2894], ["Sb", 0.3836, 0.375, 0.2894], ["Sb", 0.1164, 0.625, 0.2894], ["Sb", 0.3836, 0.875, 0.2894], ["Sb", 0.6164, 0.125, 0.2894], ["Sb", 0.8836, 0.375, 0.2894], ["Sb", 0.6164, 0.625, 0.2894], ["Sb", 0.8836, 0.875, 0.2894], ["Ga", 0.0, 0.0, 0.248], ["In", 0.25, 0.25, 0.248], ["Ga", 0.0, 0.5, 0.248], ["In", 0.25, 0.75, 0.248], ["Ga", 0.5, 0.0, 0.248], ["In", 0.75, 0.25, 0.248], ["Ga", 0.5, 0.5, 0.248], ["In", 0.75, 0.75, 0.248], ["Sb", 0.1164, 0.375, 0.2067], ["Sb", 0.3836, 0.125, 0.2067], ["Sb", 0.1164, 0.875, 0.2067], ["Sb", 0.3836, 0.625, 0.2067], ["Sb", 0.6164, 0.375, 0.2067], ["Sb", 0.8836, 0.125, 0.2067], ["Sb", 0.6164, 0.875, 0.2067], ["Sb", 0.8836, 0.625, 0.2067], ["Ga", 0.0, 0.25, 0.1654], ["In", 0.25, 0.0, 0.1654], ["Ga", 0.0, 0.75, 0.1654], ["In", 0.25, 0.5, 0.1654], ["Ga", 0.5, 0.25, 0.1654], ["In", 0.75, 0.0, 0.1654], ["Ga", 0.5, 0.75, 0.1654], ["In", 0.75, 0.5, 0.1654], ["Sb", 0.1164, 0.125, 0.124], ["Sb", 0.3836, 0.375, 0.124], ["Sb", 0.1164, 0.625, 0.124], ["Sb", 0.3836, 0.875, 0.124], ["Sb", 0.6164, 0.125, 0.124], ["Sb", 0.8836, 0.375, 0.124], ["Sb", 0.6164, 0.625, 0.124], ["Sb", 0.8836, 0.875, 0.124], ["Ga", 0.9999, 0.0055, 0.0814], ["In", 0.2543, 0.2462, 0.0806], ["Ga", 0.0038, 0.4957, 0.0842], ["In", 0.2441, 0.7533, 0.0819], ["Ga", 0.5003, 0.0026, 0.0829], ["In", 0.7462, 0.252, 0.0811], ["Ga", 0.5029, 0.4963, 0.084], ["In", 0.7473, 0.7526, 0.0848], ["Sb", 0.1146, 0.3743, 0.0402], ["Sb", 0.3956, 0.1246, 0.0391], ["Sb", 0.1191, 0.8873, 0.0387], ["Sb", 0.3869, 0.6251, 0.0442], ["Sb", 0.603, 0.3693, 0.0404], ["Sb", 0.8809, 0.1291, 0.037], ["Sb", 0.6187, 0.8785, 0.0421], ["Sb", 0.88, 0.6219, 0.0468], ["Ga", 0.9825, 0.2724, 0.997], ["In", 0.2764, 0.9911, 0.9965], ["Ga", 0.9657, 0.776, 0.0103], ["In", 0.2528, 0.5051, 0.0035], ["Ga", 0.5176, 0.2254, 0.9892], ["In", 0.7613, 0.9819, 0.998], ["Ga", 0.4836, 0.7668, 0.0053], ["In", 0.7162, 0.5314, 0.0078], ["O", 0.7108, 0.5931, 0.5693], ["O", 0.2739, 0.2254, 0.4699], ["O", 0.9091, 0.3853, 0.4388], ["Ta", 0.5099, 0.3477, 0.7891], ["O", 0.9846, 0.685, 0.8559], ["O", 0.5868, 0.6079, 0.9858], ["Ta", 0.8956, 0.4917, 0.9444], ["O", 0.7802, 0.9631, 0.5703], ["O", 0.6456, 0.1367, 0.9063], ["P", 0.5406, 0.2726, 0.4622], ["O", 0.1444, 0.9753, 0.4887], ["O", 0.0185, 0.1974, 0.9564], ["O", 0.6317, 0.2905, 0.9632], ["O", 0.2265, 0.8638, 0.8535], ["O", 0.3286, 0.951, 0.7961], ["O", 0.5256, 0.9503, 0.4566], ["O", 0.4524, 0.5734, 0.8617], ["P", 0.0455, 0.4908, 0.5438], ["O", 0.7399, 0.7582, 0.4488], ["O", 0.6394, 0.2006, 0.606], ["P", 0.2456, 0.4456, 0.5741], ["Ta", 0.8051, 0.7261, 0.4879], ["Ta", 0.4072, 0.9348, 0.5641], ["O", 0.7979, 0.7216, 0.8559], ["O", 0.2631, 0.5861, 0.8351], ["Ta", 0.2183, 0.861, 0.5075], ["O", 0.5057, 0.7553, 0.9559], ["O", 0.1796, 0.126, 0.9846], ["O", 0.8595, 0.9435, 0.8436], ["O", 0.4957, 0.1025, 0.8594], ["O", 0.4266, 0.4159, 0.8185], ["O", 0.4255, 0.2105, 0.6234], ["Ta", 0.6425, 0.7567, 0.8769], ["O", 0.7553, 0.833, 0.5169], ["O", 0.1448, 0.8199, 0.9279], ["Ta", 0.1979, 0.3172, 0.4952], ["Ta", 0.85, 0.7543, 0.9417], ["O", 0.6606, 0.396, 0.5364], ["O", 0.9391, 0.5254, 0.5563], ["O", 0.5895, 0.1031, 0.9729], ["Ta", 0.5318, 0.6077, 0.9399], ["Ta", 0.2826, 0.6189, 0.7873], ["O", 0.53, 0.4479, 0.9417], ["O", 0.1207, 0.049, 0.9265], ["O", 0.3429, 0.1068, 0.7411], ["O", 0.3429, 0.1604, 0.8238], ["O", 0.7548, 0.2687, 0.8522], ["O", 0.1897, 0.6245, 0.9003], ["Ta", 0.2077, 0.9276, 0.9021], ["O", 0.9495, 0.7368, 0.4771], ["O", 0.3902, 0.6005, 0.9255], ["O", 0.3136, 0.72, 0.5214], ["Ta", 0.7823, 0.4774, 0.5414], ["O", 0.1258, 0.4862, 0.5757], ["P", 0.4704, 0.8692, 0.4798], ["O", 0.5875, 0.4666, 0.7808], ["O", 0.207, 0.6456, 0.9776], ["O", 0.1921, 0.2303, 0.9289], ["O", 0.7822, 0.5902, 0.5047], ["O", 0.2484, 0.3974, 0.7276], ["O", 0.3915, 0.0078, 0.6045], ["O", 0.0592, 0.5788, 0.4451], ["O", 0.2653, 0.9251, 0.5494], ["Ta", 0.0841, 0.6747, 0.4806], ["O", 0.6503, 0.5731, 0.4189], ["O", 0.7917, 0.3829, 0.5827], ["O", 0.5194, 0.1624, 0.4821], ["O", 0.5214, 0.6197, 0.5894], ["O", 0.6592, 0.2887, 0.4624], ["O", 0.8535, 0.5282, 0.8486], ["O", 0.7253, 0.9992, 0.9445], ["Ta", 0.0289, 0.0693, 0.4761], ["O", 0.0347, 0.54, 0.941], ["O", 0.8317, 0.6158, 0.9667], ["O", 0.0952, 0.5667, 0.5173], ["O", 0.7985, 0.1908, 0.5497], ["O", 0.9145, 0.3901, 0.9785], ["Ta", 0.8829, 0.0687, 0.5598], ["O", 0.1164, 0.5348, 0.709], ["Ta", 0.759, 0.408, 0.8673], ["P", 0.1998, 0.5099, 0.7336], ["O", 0.433, 0.3014, 0.7494], ["O", 0.4171, 0.7896, 0.5728], ["O", 0.5309, 0.9895, 0.9252], ["O", 0.1039, 0.1103, 0.4317], ["O", 0.5683, 0.9784, 0.5806], ["O", 0.2552, 0.3675, 0.5441], ["O", 0.1462, 0.018, 0.7902], ["Ta", 0.5246, 0.0948, 0.6162], ["O", 0.2009, 0.7529, 0.463], ["O", 0.5712, 0.2107, 0.5421], ["O", 0.3001, 0.4311, 0.4791], ["O", 0.431, 0.6227, 0.7915], ["O", 0.9543, 0.981, 0.4474], ["O", 0.6467, 0.4714, 0.845], ["P", 0.3758, 0.1315, 0.8621], ["O", 0.5605, 0.6688, 0.5311], ["O", 0.4658, 0.7602, 0.4635], ["O", 0.486, 0.3561, 0.4886], ["Ta", 0.9699, 0.8502, 0.8579], ["O", 0.2661, 0.3921, 0.6091], ["O", 0.9126, 0.19, 0.4695], ["O", 0.084, 0.2123, 0.4999], ["Ta", 0.5352, 0.5627, 0.8219], ["O", 0.0484, 0.3807, 0.528], ["Ta", 0.409, 0.6498, 0.5474], ["O", 0.1011, 0.3755, 0.4635], ["P", 0.7467, 0.9425, 0.827], ["P", 0.5443, 0.1168, 0.5193], ["P", 0.6126, 0.6625, 0.5679], ["O", 0.739, 0.9098, 0.7909], ["O", 0.606, 0.686, 0.8331], ["O", 0.8478, 0.8408, 0.9843], ["O", 0.6471, 0.7776, 0.5761], ["P", 0.6235, 0.0591, 0.9373], ["O", 0.6567, 0.3618, 0.9025], ["O", 0.3127, 0.5445, 0.5712], ["O", 0.7121, 0.0644, 0.8324], ["O", 0.3696, 0.2287, 0.8848], ["O", 0.8702, 0.6205, 0.9054], ["O", 0.4528, 0.5104, 0.4483], ["O", 0.6267, 0.6185, 0.9036], ["O", 0.1049, 0.7763, 0.5204], ["P", 0.6355, 0.3874, 0.9412], ["O", 0.5569, 0.05, 0.6566], ["O", 0.3287, 0.8231, 0.9044], ["O", 0.7224, 0.7853, 0.9212], ["O", 0.9604, 0.0911, 0.5957], ["O", 0.0003, 0.7301, 0.9656], ["O", 0.3935, 0.8714, 0.9852], ["O", 0.3074, 0.0418, 0.8745], ["Ta", 0.278, 0.0858, 0.7844], ["P", 0.4169, 0.4598, 0.4815], ["Ta", 0.1923, 0.8793, 0.808], ["O", 0.5206, 0.8081, 0.8939], ["Ta", 0.3135, 0.5607, 0.8823], ["O", 0.0656, 0.9406, 0.8762], ["O", 0.2808, 0.4109, 0.9612], ["Ta", 0.6371, 0.1661, 0.8551], ["O", 0.724, 0.4606, 0.9536], ["O", 0.3484, 0.8993, 0.4098], ["O", 0.0457, 0.842, 0.8151], ["O", 0.9283, 0.8194, 0.9067], ["O", 0.2988, 0.5846, 0.7363], ["O", 0.1731, 0.5148, 0.7743], ["O", 0.8619, 0.4101, 0.9043], ["O", 0.2302, 0.755, 0.783], ["O", 0.3553, 0.9048, 0.4864], ["O", 0.3036, 0.4201, 0.8914], ["Ta", 0.6618, 0.9071, 0.5481], ["Ta", 0.9629, 0.3212, 0.4818], ["O", 0.6384, 0.0404, 0.5179], ["O", 0.9633, 0.0349, 0.5207], ["O", 0.2072, 0.1665, 0.613], ["O", 0.6747, 0.8914, 0.8546], ["O", 0.2734, 0.2351, 0.6823], ["P", 0.8778, 0.6359, 0.8651], ["Ta", 0.2994, 0.2563, 0.7315], ["O", 0.4179, 0.2461, 0.9547], ["Ta", 0.2887, 0.2537, 0.6335], ["Ta", 0.4291, 0.8755, 0.9339], ["P", 0.1265, 0.1457, 0.9497], ["O", 0.5785, 0.2436, 0.8174], ["O", 0.2102, 0.2246, 0.768], ["O", 0.8558, 0.3868, 0.5088], ["O", 0.5225, 0.8717, 0.5175], ["Ta", 0.6958, 0.2767, 0.5686], ["O", 0.3079, 0.9786, 0.9405], ["O", 0.4436, 0.0635, 0.5321], ["O", 0.4307, 0.5273, 0.5139], ["Ta", 0.1213, 0.6717, 0.9416], ["Ta", 0.3164, 0.3122, 0.9286], ["O", 0.4837, 0.2704, 0.4289]]}, "definitions": "The barrier for holes is the channel's valence edge less the insulator's, and that for electrons is the insulator's conduction edge less the channel's. By our own rule, the glass's valence edge passes over one filled level for every 20 anions, which in oxides usually puts it 0.2 to 0.7 eV under the highest, and with nitrogen can put it further. Its conduction edge passes over up to as many empty levels that are spread over fewer than ten atoms.", "notes_on_the_results": {"caveats": ["The channel has next to no gap in this calculation, and any that the real one has would lower the barrier for electrons."]}, "run_times": ["r²SCAN and HSE06 on the channel's crystal in our DFT code (8 atoms): 296 s on 16 vCPUs (Intel Xeon).", "melt, quench and vibrations of the glass with PET-MAD, 6 runs (105 atoms): 1,186 to 1,490 s each on 4 vCPUs (Intel Xeon).", "r²SCAN relaxation of the glass in our DFT code, 6 runs (105 atoms): 248 to 983 s each on 16 vCPUs (AMD EPYC, Intel Xeon).", "levels of the glass in our DFT code, once with HSE06 and twice with dielectric-dependent PBE0, 6 runs (105 atoms): 275 to 430 s each on 16 vCPUs (AMD EPYC, Intel Xeon).", "melt and quench of the insulator on the channel with PET-MAD, 10 runs (261 atoms): 1,205 to 3,281 s each on 16 vCPUs (AMD EPYC).", "r²SCAN relaxation of the stack in our DFT code, 10 runs (261 atoms): 444 to 1,252 s each on 16 vCPUs (AMD EPYC, Intel Xeon)."]}